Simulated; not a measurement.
{"material": "Nb₃Au₂ on Ge(111)", "family": "metallic compounds on silicon and germanium", "design": {"semiconductor": "Ge", "face": "(111)", "contact": "Nb3Au2"}, "name": "Nb₃Au₂ on Ge(111)", "semiconductor": "Ge", "semiconductor_face": "(111)", "contact": "Nb3Au2", "contact_structure": "relaxed from COD 1510447", "contact_space_group": "I4/mmm", "spin": "none, so any magnetic order is left out", "terminating_element": null, "segregated_element": null, "method": "Periodic cells of alternating semiconductor and contact, each with two interfaces and its own orientation of the contact, which takes the strain. The learned potential PET-MAD chose each cell's endings and arrangement. Our DFT code then relaxed all but the semiconductor's middle in r²SCAN (PAW, 480 eV). A barrier joins r²SCAN's Fermi level to the bulk's HSE06 band edges through the electrostatic potential in that middle, with spin–orbit coupling in the valence edge. It and the interface energy are means of the cell's two interfaces. The interface energy is against the bulk semiconductor and the strained contact, whose strain energy is the learned potential's, at the chemical potentials given, which are in the middle of any range that is left free, and against the pure element for any added atoms. That with no reservoir has each cell at the potentials that favour it least, of those that the two crystals allow. A relaxation has settled once its forces are under 0.12 eV/Å and the next step promises under 0.03 eV, or once they are under 0.35 eV/Å and two steps have gained under 0.03 eV.", "check_against_measurements": {"summary": "This method failed its comparison with measurements on such contacts. Against published barriers of 12 compound contacts on Si and Ge, half of them sputtered nitrides and most with one reading, it was 0.30 eV off (root mean square). The difference between two contacts was 0.36 eV off, which is worse than the 0.26 eV of predicting none, and had the right sign in only 7 of 18 pairs that differ by 0.2 eV or more. Three of the nitrides, including the worst miss, had an amorphous layer at the interface, which the calculation lacks, but it fails without them too. SiGe and interface energies are unchecked. So these values are this method's, and aren't known to be a real contact's.", "properties": {}}, "known_limit": "In the comparison with measurements, six of the seven contacts on Ge whose electron barriers were calculated under 0.35 eV measure 0.49 to 0.60 eV. So a low calculated electron barrier on Ge, or a high one for holes, is probably not a real contact's.", "notes": ["every interface is clean and at 0 K; the search lets the outer 3 to 4 Å of each crystal mix, which for a reactive metal can take up most or all of the contact, as that may be only 11 Å thick", "the search is short and can miss the lowest arrangement, and the barriers have no image lowering or band bending", "the k-mesh is shifted to leave out the zone's centre, so states at a band's very edge aren't sampled; a negative barrier means that the Fermi level lies in the band, and its size is rough", "VASP supplied the band edges' small steps from the k-mesh to the true extrema, and the spin–orbit shift"], "electron_barrier_eV": 0.52, "hole_barrier_eV": 0.14, "hse06_band_gap_eV": 0.65, "interface_energy_J_per_m2": 0.35, "interface_energy_with_no_reservoir_J_per_m2": 0.61, "values_are": "means over the cells", "cells_without_a_result": 0, "barrier_standard_error_eV": 0.08, "barrier_standard_error_is": "from the 0.14 eV by which such a contact's cells usually scatter", "chemical_potentials_against_the_elements_eV": {"Ge": 0.0, "Nb": -0.16, "Au": -0.24}, "cells": [{"contact_face": "(001)", "contact_strains_percent": [2.2, -1.7], "area_angstrom2": 69.7, "formula": "Au24Ge72Nb54", "electron_barrier_eV": 0.49, "hole_barrier_eV": 0.17, "interface_energy_J_per_m2": 0.28, "k_mesh": [4, 4, 1], "largest_force_eV_per_angstrom": 0.118, "relaxation_settled": true, "thickest_mixed_layer_angstrom": 0.0, "contact_atoms": 78, "contact_atoms_over_3.6_angstrom_from_the_semiconductors": 54, "structure_from_the_learned_potential": {"lattice_angstrom": [[0.0, 6.951, 0.0], [-10.033, -3.476, 0.0], [-1.366, 0.216, 42.935]], "species": ["Nb", "Nb", "Nb", "Nb", "Nb", "Nb", "Nb", "Nb", "Nb", "Nb", "Nb", "Nb", "Nb", "Nb", "Nb", "Nb", "Nb", "Nb", "Ge", "Ge", "Ge", "Ge", "Ge", "Ge", "Ge", "Ge", "Ge", "Ge", "Ge", "Ge", "Ge", "Ge", "Ge", "Ge", "Ge", "Ge", "Ge", "Ge", "Ge", "Ge", "Ge", "Ge", "Ge", "Ge", "Ge", "Ge", "Ge", "Ge", "Ge", "Ge", "Ge", "Ge", "Ge", "Ge", "Ge", "Ge", "Ge", "Ge", "Ge", "Ge", "Ge", "Ge", "Ge", "Ge", "Ge", "Ge", "Ge", "Ge", "Ge", "Ge", "Ge", "Ge", "Ge", "Ge", "Ge", "Ge", "Ge", "Ge", "Ge", "Ge", "Ge", "Ge", "Ge", "Ge", "Ge", "Ge", "Ge", "Ge", "Ge", "Ge", "Nb", "Nb", "Nb", "Nb", "Nb", "Nb", "Nb", "Nb", "Nb", "Nb", "Nb", "Nb", "Nb", "Nb", "Nb", "Nb", "Nb", "Nb", "Au", "Au", "Au", "Au", "Au", "Au", "Au", "Au", "Au", "Au", "Au", "Au", "Nb", "Nb", "Nb", "Nb", "Nb", "Nb", "Nb", "Nb", "Nb", "Nb", "Nb", "Nb", "Nb", "Nb", "Nb", "Nb", "Nb", "Nb", "Au", "Au", "Au", "Au", "Au", "Au", "Au", "Au", "Au", "Au", "Au", "Au"], "cartesian_positions_angstrom": [[-2.318, 5.138, -15.384], [-5.678, -1.814, -15.384], [-9.015, 1.661, -15.349], [-9.014, -1.816, -15.349], [-5.678, 1.661, -15.387], [-2.318, 1.661, -15.388], [-0.655, 3.402, -13.83], [-7.343, 3.402, -13.83], [-3.998, 3.404, -13.926], [-7.357, -0.075, -13.808], [-0.642, -0.074, -13.808], [-3.999, -0.074, -13.835], [-2.332, 5.144, -12.213], [-5.666, -1.806, -12.213], [-9.016, 1.663, -12.15], [-9.016, -1.814, -12.149], [-5.664, 1.661, -12.235], [-2.336, 1.66, -12.234], [-0.699, 3.393, -11.038], [-7.297, 3.394, -11.038], [-4.0, 3.395, -11.222], [-7.326, -0.072, -11.024], [-0.671, -0.072, -11.025], [-3.999, -0.072, -11.035], [-1.886, 3.449, -8.746], [-6.126, 3.448, -8.74], [-7.954, -0.019, -8.623], [-0.058, 6.932, -8.623], [-4.006, -0.012, -8.589], [-4.005, 4.578, -7.874], [0.05, 4.624, -7.779], [-8.066, -2.326, -7.778], [-6.002, 1.162, -7.773], [-2.012, 1.163, -7.774], [-8.027, -2.317, -5.325], [-4.013, 4.634, -5.325], [-6.02, 1.158, -5.325], [0.0, 4.634, -5.325], [-2.007, 1.158, -5.325], [-6.02, -1.158, -4.506], [-2.007, 5.793, -4.506], [-4.013, 2.317, -4.506], [-8.027, 2.317, -4.506], [0.0, 2.317, -4.506], [-6.02, -1.158, -2.048], [-2.007, 5.793, -2.048], [-4.013, 2.317, -2.048], [-8.027, 2.317, -2.048], [0.0, 2.317, -2.048], [-4.013, 0.0, -1.229], [0.0, 6.951, -1.229], [-2.007, 3.476, -1.229], [-6.02, 3.476, -1.229], [-8.027, 0.0, -1.229], [-4.013, 0.0, 1.229], [0.0, 6.951, 1.229], [-2.007, 3.476, 1.229], [-6.02, 3.476, 1.229], [-8.027, 0.0, 1.229], [-2.007, 1.158, 2.048], [-8.027, -2.317, 2.048], [0.0, 4.634, 2.048], [-4.013, 4.634, 2.048], [-6.02, 1.158, 2.048], [-2.007, 1.158, 4.506], [-8.027, -2.317, 4.506], [0.0, 4.634, 4.506], [-4.013, 4.634, 4.506], [-6.02, 1.158, 4.506], [0.0, 2.317, 5.325], [-6.02, -1.158, 5.325], [-8.027, 2.317, 5.325], [-2.007, 5.793, 5.325], [-4.013, 2.317, 5.325], [-4.005, 2.318, 7.772], [-10.052, -1.16, 7.771], [-7.991, 2.334, 7.777], [-6.07, -1.142, 7.777], [-2.014, 5.855, 7.867], [-2.013, 3.496, 8.584], [-5.962, 3.499, 8.615], [-8.1, 0.024, 8.619], [-9.931, -3.444, 8.747], [-4.134, 0.032, 8.746], [-2.021, 3.595, 11.025], [-5.348, 3.594, 11.012], [-8.724, 0.119, 11.015], [-8.744, 3.608, 11.028], [-2.022, 0.135, 11.2], [-5.327, 0.133, 11.03], [-3.684, 1.864, 12.22], [-0.356, 1.865, 12.218], [-7.036, 1.862, 12.137], [-7.037, -1.613, 12.138], [-0.353, 5.335, 12.183], [-3.688, 5.335, 12.187], [-2.02, 3.607, 13.818], [-5.376, 3.606, 13.794], [-8.697, 0.131, 13.794], [-8.71, 3.603, 13.817], [-2.019, 0.125, 13.91], [-5.362, 0.128, 13.818], [-3.701, 1.87, 15.371], [-0.34, 1.871, 15.37], [-7.038, 1.869, 15.333], [-0.34, 5.343, 15.364], [-7.036, -1.606, 15.333], [-3.7, 5.343, 15.365], [-5.373, 0.129, 16.871], [-8.695, 0.131, 16.864], [-2.019, 3.607, 16.871], [-5.377, 3.607, 16.864], [-8.699, 3.605, 16.87], [-2.019, 0.129, 16.9], [-7.037, -1.609, 18.412], [-0.34, 1.871, 18.41], [-3.698, 1.871, 18.41], [-7.036, 1.867, 18.412], [-0.34, 5.338, 18.41], [-3.698, 5.338, 18.41], [-5.363, 0.13, 19.928], [-8.706, 0.13, 19.926], [-2.02, 3.606, 19.925], [-5.366, 3.606, 19.928], [-8.709, 3.606, 19.927], [-2.019, 0.13, 19.928], [-3.691, 1.875, 21.46], [-7.035, 1.874, 21.46], [-0.346, 5.35, 21.459], [-3.691, 5.35, 21.46], [-7.036, -1.6, 21.46], [-0.346, 1.875, 21.459], [-5.363, 0.14, 22.994], [-8.711, 0.141, 22.992], [-2.02, 3.616, 22.991], [-5.364, 3.617, 22.991], [-8.708, 3.616, 22.992], [-2.017, 0.141, 22.991], [-3.684, 1.873, 24.505], [-7.042, 1.873, 24.505], [-0.347, 5.353, 24.503], [-3.684, 5.357, 24.505], [-7.043, -1.594, 24.505], [-0.347, 1.877, 24.503], [-5.363, 0.138, 26.043], [-8.721, 0.138, 26.051], [-2.009, 3.614, 26.045], [-5.363, 3.615, 26.013], [-8.717, 3.614, 26.044], [-2.005, 0.138, 26.051]]}, "structure_relaxed_in_r2scan": {"lattice_angstrom": [[0.0, 6.951, 0.0], [-10.033, -3.476, 0.0], [-1.365, 0.219, 42.867]], "species": ["Nb", "Nb", "Nb", "Nb", "Nb", "Nb", "Nb", "Nb", "Nb", "Nb", "Nb", "Nb", "Nb", "Nb", "Nb", "Nb", "Nb", "Nb", "Ge", "Ge", "Ge", "Ge", "Ge", "Ge", "Ge", "Ge", "Ge", "Ge", "Ge", "Ge", "Ge", "Ge", "Ge", "Ge", "Ge", "Ge", "Ge", "Ge", "Ge", "Ge", "Ge", "Ge", "Ge", "Ge", "Ge", "Ge", "Ge", "Ge", "Ge", "Ge", "Ge", "Ge", "Ge", "Ge", "Ge", "Ge", "Ge", "Ge", "Ge", "Ge", "Ge", "Ge", "Ge", "Ge", "Ge", "Ge", "Ge", "Ge", "Ge", "Ge", "Ge", "Ge", "Ge", "Ge", "Ge", "Ge", "Ge", "Ge", "Ge", "Ge", "Ge", "Ge", "Ge", "Ge", "Ge", "Ge", "Ge", "Ge", "Ge", "Ge", "Nb", "Nb", "Nb", "Nb", "Nb", "Nb", "Nb", "Nb", "Nb", "Nb", "Nb", "Nb", "Nb", "Nb", "Nb", "Nb", "Nb", "Nb", "Au", "Au", "Au", "Au", "Au", "Au", "Au", "Au", "Au", "Au", "Au", "Au", "Nb", "Nb", "Nb", "Nb", "Nb", "Nb", "Nb", "Nb", "Nb", "Nb", "Nb", "Nb", "Nb", "Nb", "Nb", "Nb", "Nb", "Nb", "Au", "Au", "Au", "Au", "Au", "Au", "Au", "Au", "Au", "Au", "Au", "Au"], "cartesian_positions_angstrom": [[-2.315, 5.136, -15.355], [-5.681, -1.818, -15.354], [-9.016, 1.654, -15.317], [-9.015, -1.82, -15.317], [-5.686, 1.648, -15.359], [-2.318, 1.65, -15.358], [-0.673, 3.393, -13.806], [-7.329, 3.389, -13.804], [-4.0, 3.392, -13.884], [-7.36, -0.084, -13.796], [-0.643, -0.09, -13.794], [-4.001, -0.087, -13.813], [-2.331, 5.127, -12.221], [-5.667, -1.825, -12.231], [-9.013, 1.647, -12.177], [-9.022, -1.828, -12.185], [-5.67, 1.644, -12.25], [-2.34, 1.647, -12.256], [-0.671, 3.369, -11.0], [-7.328, 3.377, -10.996], [-4.003, 3.372, -11.145], [-7.331, -0.099, -10.98], [-0.669, -0.091, -10.981], [-4.005, -0.085, -10.999], [-1.91, 3.454, -8.742], [-6.127, 3.445, -8.731], [-7.968, -0.011, -8.588], [-0.064, 6.937, -8.585], [-4.016, -0.012, -8.561], [-4.016, 4.587, -7.873], [0.033, 4.626, -7.78], [-8.064, -2.325, -7.78], [-6.009, 1.16, -7.771], [-2.023, 1.164, -7.775], [-8.027, -2.317, -5.325], [-4.013, 4.634, -5.325], [-6.02, 1.158, -5.325], [0.0, 4.634, -5.325], [-2.007, 1.158, -5.325], [-6.02, -1.158, -4.506], [-2.007, 5.793, -4.506], [-4.013, 2.317, -4.506], [-8.027, 2.317, -4.506], [0.0, 2.317, -4.506], [-6.02, -1.158, -2.048], [-2.007, 5.793, -2.048], [-4.013, 2.317, -2.048], [-8.027, 2.317, -2.048], [0.0, 2.317, -2.048], [-4.013, 0.0, -1.229], [0.0, 6.951, -1.229], [-2.007, 3.476, -1.229], [-6.02, 3.476, -1.229], [-8.027, 0.0, -1.229], [-4.013, 0.0, 1.229], [0.0, 6.951, 1.229], [-2.007, 3.476, 1.229], [-6.02, 3.476, 1.229], [-8.027, 0.0, 1.229], [-2.007, 1.158, 2.048], [-8.027, -2.317, 2.048], [0.0, 4.634, 2.048], [-4.013, 4.634, 2.048], [-6.02, 1.158, 2.048], [-2.007, 1.158, 4.506], [-8.027, -2.317, 4.506], [0.0, 4.634, 4.506], [-4.013, 4.634, 4.506], [-6.02, 1.158, 4.506], [0.0, 2.317, 5.325], [-6.02, -1.158, 5.325], [-8.027, 2.317, 5.325], [-2.007, 5.793, 5.325], [-4.013, 2.317, 5.325], [-3.995, 2.327, 7.777], [-10.045, -1.144, 7.773], [-7.989, 2.339, 7.782], [-6.051, -1.137, 7.781], [-2.002, 5.856, 7.873], [-2.003, 3.505, 8.561], [-5.955, 3.505, 8.586], [-8.084, 0.025, 8.589], [-9.924, -3.428, 8.732], [-4.109, 0.038, 8.743], [-2.014, 3.601, 11.0], [-5.349, 3.606, 10.982], [-8.72, 0.139, 10.982], [-8.723, 3.615, 10.996], [-2.017, 0.145, 11.146], [-5.347, 0.147, 11.0], [-3.678, 1.868, 12.261], [-0.349, 1.871, 12.254], [-7.028, 1.867, 12.187], [-7.039, -1.608, 12.179], [-0.351, 5.341, 12.23], [-3.688, 5.34, 12.221], [-2.017, 3.606, 13.815], [-5.375, 3.608, 13.796], [-8.692, 0.126, 13.798], [-8.722, 3.604, 13.807], [-2.017, 0.125, 13.886], [-5.345, 0.124, 13.808], [-3.7, 1.872, 15.36], [-0.332, 1.874, 15.362], [-7.036, 1.865, 15.319], [-0.337, 5.339, 15.356], [-7.036, -1.608, 15.319], [-3.702, 5.337, 15.357], [-5.37, 0.129, 16.836], [-8.688, 0.131, 16.835], [-2.017, 3.606, 16.841], [-5.382, 3.605, 16.832], [-8.698, 3.605, 16.835], [-2.018, 0.13, 16.86], [-7.035, -1.607, 18.4], [-0.338, 1.873, 18.396], [-3.698, 1.873, 18.396], [-7.034, 1.869, 18.398], [-0.339, 5.34, 18.395], [-3.698, 5.339, 18.396], [-5.361, 0.132, 19.911], [-8.704, 0.131, 19.91], [-2.018, 3.606, 19.908], [-5.366, 3.607, 19.91], [-8.709, 3.607, 19.91], [-2.018, 0.132, 19.908], [-3.691, 1.872, 21.435], [-7.036, 1.872, 21.436], [-0.348, 5.347, 21.434], [-3.691, 5.347, 21.435], [-7.035, -1.604, 21.437], [-0.346, 1.872, 21.435], [-5.364, 0.136, 22.963], [-8.712, 0.136, 22.961], [-2.021, 3.611, 22.96], [-5.364, 3.611, 22.963], [-8.707, 3.611, 22.961], [-2.016, 0.136, 22.961], [-3.684, 1.868, 24.474], [-7.044, 1.869, 24.474], [-0.348, 5.349, 24.471], [-3.684, 5.354, 24.474], [-7.044, -1.598, 24.475], [-0.348, 1.873, 24.473], [-5.365, 0.136, 26.029], [-8.728, 0.134, 26.036], [-2.012, 3.612, 26.034], [-5.364, 3.612, 26.01], [-8.717, 3.611, 26.035], [-2.0, 0.136, 26.038]]}}, {"contact_face": "(001)", "contact_strains_percent": [3.2, 2.2], "area_angstrom2": 97.6, "formula": "Au32Ge100Nb56", "electron_barrier_eV": 0.51, "hole_barrier_eV": 0.14, "interface_energy_J_per_m2": 0.4, "k_mesh": [4, 2, 1], "largest_force_eV_per_angstrom": 0.043, "relaxation_settled": true, "thickest_mixed_layer_angstrom": 0.0, "contact_atoms": 88, "contact_atoms_over_3.6_angstrom_from_the_semiconductors": 56, "structure_from_the_learned_potential": {"lattice_angstrom": [[0.0, 6.951, 0.0], [-14.047, -3.476, 0.0], [2.401, -1.531, 39.064]], "species": ["Au", "Au", "Au", "Au", "Au", "Au", "Au", "Au", "Nb", "Nb", "Nb", "Nb", "Nb", "Nb", "Nb", "Nb", "Nb", "Nb", "Nb", "Nb", "Nb", "Nb", "Nb", "Nb", "Ge", "Ge", "Ge", "Ge", "Ge", "Ge", "Ge", "Ge", "Ge", "Ge", "Ge", "Ge", "Ge", "Ge", "Ge", "Ge", "Ge", "Ge", "Ge", "Ge", "Ge", "Ge", "Ge", "Ge", "Ge", "Ge", "Ge", "Ge", "Ge", "Ge", "Ge", "Ge", "Ge", "Ge", "Ge", "Ge", "Ge", "Ge", "Ge", "Ge", "Ge", "Ge", "Ge", "Ge", "Ge", "Ge", "Ge", "Ge", "Ge", "Ge", "Ge", "Ge", "Ge", "Ge", "Ge", "Ge", "Ge", "Ge", "Ge", "Ge", "Ge", "Ge", "Ge", "Ge", "Ge", "Ge", "Ge", "Ge", "Ge", "Ge", "Ge", "Ge", "Ge", "Ge", "Ge", "Ge", "Ge", "Ge", "Ge", "Ge", "Ge", "Ge", "Ge", "Ge", "Ge", "Ge", "Ge", "Ge", "Ge", "Ge", "Ge", "Ge", "Ge", "Ge", "Ge", "Ge", "Ge", "Ge", "Ge", "Ge", "Nb", "Nb", "Nb", "Nb", "Nb", "Nb", "Nb", "Nb", "Nb", "Nb", "Nb", "Nb", "Nb", "Nb", "Nb", "Nb", "Au", "Au", "Au", "Au", "Au", "Au", "Au", "Au", "Au", "Au", "Au", "Au", "Au", "Au", "Au", "Au", "Nb", "Nb", "Nb", "Nb", "Nb", "Nb", "Nb", "Nb", "Nb", "Nb", "Nb", "Nb", "Nb", "Nb", "Nb", "Nb", "Nb", "Nb", "Nb", "Nb", "Nb", "Nb", "Nb", "Nb", "Au", "Au", "Au", "Au", "Au", "Au", "Au", "Au"], "cartesian_positions_angstrom": [[-4.187, 2.525, -15.071], [-7.689, 2.523, -15.069], [-0.681, 2.51, -15.068], [-11.198, 2.502, -15.062], [-11.212, -0.991, -15.038], [-0.67, 5.956, -15.027], [-7.696, -1.0, -15.008], [-4.184, -1.0, -15.005], [-5.94, 0.763, -13.673], [-2.439, 0.761, -13.668], [-9.44, 0.759, -13.664], [-12.983, -2.718, -13.643], [-12.946, 0.76, -13.631], [-9.466, 4.245, -13.598], [-2.421, 4.249, -13.591], [-5.942, 4.256, -13.578], [-4.178, 2.538, -12.099], [-7.701, 2.537, -12.095], [-0.662, 2.539, -12.077], [-11.214, 2.545, -12.056], [-11.209, -0.919, -11.979], [-0.665, 6.038, -11.945], [-7.7, -0.906, -11.886], [-4.178, -0.906, -11.876], [-5.939, 0.874, -11.014], [-2.42, 0.865, -11.0], [-9.461, 0.858, -10.99], [-12.957, -2.653, -10.953], [-12.966, 0.808, -10.937], [-9.454, 4.252, -10.896], [-2.417, 4.243, -10.886], [-5.939, 4.236, -10.87], [-4.037, -0.108, -8.896], [-7.96, -0.103, -8.883], [-0.044, 6.896, -8.779], [-11.994, -0.029, -8.721], [-10.026, 3.493, -8.592], [-2.006, 3.502, -8.557], [-6.012, 3.502, -8.52], [-6.0, 1.107, -7.871], [-2.059, 1.112, -7.868], [-9.953, 1.112, -7.861], [-12.094, -2.35, -7.804], [-13.993, 1.135, -7.778], [-8.036, 4.636, -7.729], [-4.002, 4.643, -7.72], [-8.027, 4.634, -5.325], [-4.013, 4.634, -5.325], [-6.02, 1.158, -5.325], [0.0, 4.634, -5.325], [-2.007, 1.158, -5.325], [-10.033, 1.158, -5.325], [-12.04, -2.317, -5.325], [-6.02, -1.158, -4.506], [-2.007, 5.793, -4.506], [-4.013, 2.317, -4.506], [-12.04, 2.317, -4.506], [0.0, 2.317, -4.506], [-8.027, 2.317, -4.506], [-10.033, -1.158, -4.506], [-6.02, -1.158, -2.048], [-2.007, 5.793, -2.048], [-4.013, 2.317, -2.048], [-12.04, 2.317, -2.048], [0.0, 2.317, -2.048], [-8.027, 2.317, -2.048], [-10.033, -1.158, -2.048], [-4.013, 0.0, -1.229], [0.0, 6.951, -1.229], [-2.007, 3.476, -1.229], [-10.033, 3.476, -1.229], [-12.04, 0.0, -1.229], [-6.02, 3.476, -1.229], [-8.027, 0.0, -1.229], [-4.013, 0.0, 1.229], [0.0, 6.951, 1.229], [-2.007, 3.476, 1.229], [-10.033, 3.476, 1.229], [-12.04, 0.0, 1.229], [-6.02, 3.476, 1.229], [-8.027, 0.0, 1.229], [-2.007, 1.158, 2.048], [-12.04, -2.317, 2.048], [0.0, 4.634, 2.048], [-8.027, 4.634, 2.048], [-10.033, 1.158, 2.048], [-4.013, 4.634, 2.048], [-6.02, 1.158, 2.048], [-2.007, 1.158, 4.506], [-12.04, -2.317, 4.506], [0.0, 4.634, 4.506], [-8.027, 4.634, 4.506], [-10.033, 1.158, 4.506], [-4.013, 4.634, 4.506], [-6.02, 1.158, 4.506], [0.0, 2.317, 5.325], [-10.033, -1.158, 5.325], [-12.04, 2.317, 5.325], [-6.02, -1.158, 5.325], [-8.027, 2.317, 5.325], [-2.007, 5.793, 5.325], [-4.013, 2.317, 5.325], [-2.018, 5.782, 7.722], [-12.033, 2.308, 7.724], [-6.079, -1.135, 7.788], [-7.973, 2.346, 7.797], [-10.108, -1.116, 7.866], [-3.949, 2.358, 7.868], [-0.009, 2.364, 7.874], [-14.051, 3.444, 8.518], [-4.014, -0.031, 8.565], [-10.041, 3.448, 8.575], [-8.076, 0.037, 8.745], [-5.973, 3.518, 8.763], [-12.096, 0.106, 8.895], [-1.968, 3.583, 8.9], [-0.026, 6.184, 10.868], [-3.547, -0.777, 10.886], [-10.556, 2.698, 10.891], [-7.046, -0.82, 10.94], [-7.059, 2.654, 10.945], [-10.555, -0.869, 10.988], [-3.55, 2.607, 10.992], [-0.029, 2.596, 11.01], [-1.788, 4.378, 11.867], [-12.312, 0.903, 11.87], [-5.301, 4.388, 11.945], [-8.802, 0.914, 11.954], [-8.8, 4.406, 12.059], [-5.304, 0.931, 12.063], [-12.315, -2.542, 12.09], [-1.789, 0.933, 12.091], [-0.033, 6.162, 13.571], [-3.556, -0.782, 13.585], [-10.556, 2.694, 13.589], [-7.075, -0.769, 13.628], [-7.037, 2.706, 13.632], [-10.579, -0.77, 13.658], [-3.535, 2.704, 13.659], [-0.035, 2.7, 13.666], [-1.788, 4.462, 14.996], [-12.323, 0.987, 14.998], [-5.302, 4.456, 15.021], [-8.806, 0.979, 15.025], [-8.818, 4.432, 15.056], [-5.289, 0.954, 15.058], [-12.326, -2.538, 15.061], [-1.783, 0.937, 15.062], [-7.046, 2.702, 16.535], [-10.564, 2.69, 16.53], [-0.031, 6.161, 16.528], [-3.543, -0.786, 16.53], [-7.06, -0.774, 16.534], [-10.572, -0.767, 16.534], [-0.031, 2.708, 16.533], [-3.536, 2.708, 16.535], [-5.301, 4.439, 18.03], [-8.815, 4.437, 18.032], [-12.325, -2.516, 18.032], [-1.785, 0.96, 18.033], [-5.293, 0.961, 18.034], [-8.806, 0.963, 18.03], [-12.321, 0.963, 18.026], [-1.787, 4.438, 18.027], [-3.539, -0.774, 19.53], [-7.051, -0.772, 19.531], [-10.564, -0.77, 19.53], [-0.029, 2.708, 19.53], [-3.539, 2.708, 19.532], [-7.051, 2.706, 19.532], [-10.565, 2.703, 19.528], [-0.03, 6.177, 19.528], [-5.296, 4.444, 21.031], [-8.811, 4.443, 21.026], [-12.324, -2.506, 21.023], [-1.785, 0.97, 21.024], [-5.293, 0.97, 21.025], [-8.803, 0.969, 21.025], [-12.317, 0.967, 21.027], [-1.784, 4.444, 21.031], [-3.538, -0.779, 22.524], [-7.044, -0.778, 22.522], [-10.557, -0.77, 22.522], [-0.027, 2.716, 22.526], [-3.538, 2.72, 22.528], [-7.052, 2.714, 22.526], [-10.57, 2.702, 22.521], [-0.033, 6.172, 22.522]]}, "structure_relaxed_in_r2scan": {"lattice_angstrom": [[0.0, 6.951, 0.0], [-14.047, -3.476, 0.0], [2.419, -0.733, 39.194]], "species": ["Au", "Au", "Au", "Au", "Au", "Au", "Au", "Au", "Nb", "Nb", "Nb", "Nb", "Nb", "Nb", "Nb", "Nb", "Nb", "Nb", "Nb", "Nb", "Nb", "Nb", "Nb", "Nb", "Ge", "Ge", "Ge", "Ge", "Ge", "Ge", "Ge", "Ge", "Ge", "Ge", "Ge", "Ge", "Ge", "Ge", "Ge", "Ge", "Ge", "Ge", "Ge", "Ge", "Ge", "Ge", "Ge", "Ge", "Ge", "Ge", "Ge", "Ge", "Ge", "Ge", "Ge", "Ge", "Ge", "Ge", "Ge", "Ge", "Ge", "Ge", "Ge", "Ge", "Ge", "Ge", "Ge", "Ge", "Ge", "Ge", "Ge", "Ge", "Ge", "Ge", "Ge", "Ge", "Ge", "Ge", "Ge", "Ge", "Ge", "Ge", "Ge", "Ge", "Ge", "Ge", "Ge", "Ge", "Ge", "Ge", "Ge", "Ge", "Ge", "Ge", "Ge", "Ge", "Ge", "Ge", "Ge", "Ge", "Ge", "Ge", "Ge", "Ge", "Ge", "Ge", "Ge", "Ge", "Ge", "Ge", "Ge", "Ge", "Ge", "Ge", "Ge", "Ge", "Ge", "Ge", "Ge", "Ge", "Ge", "Ge", "Ge", "Ge", "Nb", "Nb", "Nb", "Nb", "Nb", "Nb", "Nb", "Nb", "Nb", "Nb", "Nb", "Nb", "Nb", "Nb", "Nb", "Nb", "Au", "Au", "Au", "Au", "Au", "Au", "Au", "Au", "Au", "Au", "Au", "Au", "Au", "Au", "Au", "Au", "Nb", "Nb", "Nb", "Nb", "Nb", "Nb", "Nb", "Nb", "Nb", "Nb", "Nb", "Nb", "Nb", "Nb", "Nb", "Nb", "Nb", "Nb", "Nb", "Nb", "Nb", "Nb", "Nb", "Nb", "Au", "Au", "Au", "Au", "Au", "Au", "Au", "Au"], "cartesian_positions_angstrom": [[-4.195, 1.941, -15.152], [-7.706, 1.94, -15.147], [-0.682, 1.928, -15.113], [-11.215, 1.925, -15.112], [-11.217, -1.563, -15.111], [-0.682, 5.381, -15.117], [-7.707, -1.58, -15.144], [-4.194, -1.585, -15.15], [-5.941, 0.176, -13.782], [-2.493, 0.17, -13.76], [-9.399, 0.181, -13.753], [-13.029, -3.302, -13.727], [-12.921, 0.177, -13.719], [-9.484, 3.656, -13.706], [-2.422, 3.651, -13.7], [-5.951, 3.655, -13.706], [-4.181, 1.914, -12.131], [-7.674, 1.911, -12.125], [-0.67, 1.908, -12.092], [-11.193, 1.912, -12.09], [-11.191, -1.552, -12.088], [-0.672, 5.406, -12.097], [-7.676, -1.534, -12.119], [-4.178, -1.532, -12.125], [-5.931, 0.183, -11.079], [-2.427, 0.181, -11.052], [-9.436, 0.18, -11.035], [-12.954, -3.302, -11.005], [-12.955, 0.178, -10.997], [-9.435, 3.657, -10.995], [-2.421, 3.665, -10.994], [-5.93, 3.672, -11.004], [-3.991, 0.036, -8.85], [-8.087, 0.047, -8.786], [0.073, 7.011, -8.675], [-12.118, 0.058, -8.631], [-9.975, 3.529, -8.586], [-2.056, 3.524, -8.567], [-6.013, 3.524, -8.56], [-6.024, 1.171, -7.843], [-2.001, 1.178, -7.82], [-10.061, 1.193, -7.802], [-12.002, -2.265, -7.785], [-14.087, 1.218, -7.781], [-8.006, 4.704, -7.781], [-4.027, 4.708, -7.783], [-8.027, 4.634, -5.325], [-4.013, 4.634, -5.325], [-6.02, 1.158, -5.325], [0.0, 4.634, -5.325], [-2.007, 1.158, -5.325], [-10.033, 1.158, -5.325], [-12.04, -2.317, -5.325], [-6.02, -1.158, -4.506], [-2.007, 5.793, -4.506], [-4.013, 2.317, -4.506], [-12.04, 2.317, -4.506], [0.0, 2.317, -4.506], [-8.027, 2.317, -4.506], [-10.033, -1.158, -4.506], [-6.02, -1.158, -2.048], [-2.007, 5.793, -2.048], [-4.013, 2.317, -2.048], [-12.04, 2.317, -2.048], [0.0, 2.317, -2.048], [-8.027, 2.317, -2.048], [-10.033, -1.158, -2.048], [-4.013, 0.0, -1.229], [0.0, 6.951, -1.229], [-2.007, 3.476, -1.229], [-10.033, 3.476, -1.229], [-12.04, 0.0, -1.229], [-6.02, 3.476, -1.229], [-8.027, 0.0, -1.229], [-4.013, 0.0, 1.229], [0.0, 6.951, 1.229], [-2.007, 3.476, 1.229], [-10.033, 3.476, 1.229], [-12.04, 0.0, 1.229], [-6.02, 3.476, 1.229], [-8.027, 0.0, 1.229], [-2.007, 1.158, 2.048], [-12.04, -2.317, 2.048], [0.0, 4.634, 2.048], [-8.027, 4.634, 2.048], [-10.033, 1.158, 2.048], [-4.013, 4.634, 2.048], [-6.02, 1.158, 2.048], [-2.007, 1.158, 4.506], [-12.04, -2.317, 4.506], [0.0, 4.634, 4.506], [-8.027, 4.634, 4.506], [-10.033, 1.158, 4.506], [-4.013, 4.634, 4.506], [-6.02, 1.158, 4.506], [0.0, 2.317, 5.325], [-10.033, -1.158, 5.325], [-12.04, 2.317, 5.325], [-6.02, -1.158, 5.325], [-8.027, 2.317, 5.325], [-2.007, 5.793, 5.325], [-4.013, 2.317, 5.325], [-1.996, 5.686, 7.762], [-12.055, 2.21, 7.765], [-5.994, -1.256, 7.776], [-8.054, 2.224, 7.782], [-10.037, -1.219, 7.82], [-4.002, 2.264, 7.83], [-0.001, 2.272, 7.848], [-14.05, 3.38, 8.545], [-3.972, -0.099, 8.562], [-10.08, 3.374, 8.575], [-7.968, -0.108, 8.643], [-6.077, 3.37, 8.667], [-12.021, -0.066, 8.824], [-2.013, 3.422, 8.855], [-0.044, 6.431, 10.96], [-3.564, -0.499, 10.961], [-10.572, 2.986, 10.968], [-7.074, -0.471, 10.981], [-7.064, 3.006, 10.987], [-10.574, -0.493, 11.036], [-3.558, 2.975, 11.042], [-0.039, 2.96, 11.06], [-1.804, 4.69, 12.048], [-12.335, 1.22, 12.055], [-5.316, 4.726, 12.064], [-8.82, 1.258, 12.069], [-8.834, 4.745, 12.083], [-5.3, 1.266, 12.079], [-12.346, -2.227, 12.114], [-1.791, 1.244, 12.111], [-0.019, 6.465, 13.658], [-3.557, -0.48, 13.668], [-10.533, 2.992, 13.679], [-7.096, -0.481, 13.703], [-6.997, 2.999, 13.708], [-10.603, -0.491, 13.74], [-3.484, 2.994, 13.737], [-0.017, 2.984, 13.746], [-1.775, 4.745, 15.092], [-12.309, 1.267, 15.099], [-5.29, 4.731, 15.09], [-8.8, 1.252, 15.094], [-8.801, 4.71, 15.102], [-5.289, 1.234, 15.094], [-12.31, -2.259, 15.126], [-1.774, 1.219, 15.12], [-7.037, 2.973, 16.59], [-10.547, 2.969, 16.597], [-0.02, 6.442, 16.594], [-3.539, -0.505, 16.583], [-7.05, -0.501, 16.587], [-10.557, -0.502, 16.604], [-0.02, 2.975, 16.606], [-3.529, 2.975, 16.594], [-5.288, 4.706, 18.06], [-8.797, 4.702, 18.07], [-12.313, -2.254, 18.077], [-1.778, 1.22, 18.069], [-5.285, 1.224, 18.061], [-8.794, 1.228, 18.067], [-12.311, 1.233, 18.071], [-1.78, 4.709, 18.063], [-3.532, -0.533, 19.573], [-7.044, -0.533, 19.58], [-10.554, -0.533, 19.591], [-0.019, 2.943, 19.586], [-3.533, 2.943, 19.576], [-7.044, 2.943, 19.581], [-10.553, 2.943, 19.59], [-0.017, 6.418, 19.584], [-5.293, 4.656, 21.091], [-8.804, 4.659, 21.105], [-12.305, -2.288, 21.108], [-1.769, 1.192, 21.092], [-5.292, 1.189, 21.091], [-8.803, 1.185, 21.105], [-12.304, 1.182, 21.106], [-1.769, 4.655, 21.091], [-3.531, -0.555, 22.552], [-7.044, -0.555, 22.57], [-10.546, -0.556, 22.588], [-0.006, 2.92, 22.578], [-3.533, 2.922, 22.563], [-7.056, 2.921, 22.575], [-10.558, 2.92, 22.585], [-0.016, 6.395, 22.568]]}}, {"contact_face": "(001)", "contact_strains_percent": [6.0, -2.5], "area_angstrom2": 83.7, "formula": "Au28Ge86Nb63", "electron_barrier_eV": 0.55, "hole_barrier_eV": 0.1, "interface_energy_J_per_m2": 0.37, "k_mesh": [4, 4, 1], "largest_force_eV_per_angstrom": 0.038, "relaxation_settled": true, "thickest_mixed_layer_angstrom": 0.0, "contact_atoms": 91, "contact_atoms_over_3.6_angstrom_from_the_semiconductors": 63, "structure_from_the_learned_potential": {"lattice_angstrom": [[-8.027, 0.0, 0.0], [2.007, -10.427, 0.0], [-1.503, -0.278, 42.465]], "species": ["Nb", "Nb", "Nb", "Nb", "Nb", "Nb", "Nb", "Nb", "Nb", "Nb", "Nb", "Nb", "Nb", "Nb", "Nb", "Nb", "Nb", "Nb", "Nb", "Nb", "Nb", "Ge", "Ge", "Ge", "Ge", "Ge", "Ge", "Ge", "Ge", "Ge", "Ge", "Ge", "Ge", "Ge", "Ge", "Ge", "Ge", "Ge", "Ge", "Ge", "Ge", "Ge", "Ge", "Ge", "Ge", "Ge", "Ge", "Ge", "Ge", "Ge", "Ge", "Ge", "Ge", "Ge", "Ge", "Ge", "Ge", "Ge", "Ge", "Ge", "Ge", "Ge", "Ge", "Ge", "Ge", "Ge", "Ge", "Ge", "Ge", "Ge", "Ge", "Ge", "Ge", "Ge", "Ge", "Ge", "Ge", "Ge", "Ge", "Ge", "Ge", "Ge", "Ge", "Ge", "Ge", "Ge", "Ge", "Ge", "Ge", "Ge", "Ge", "Ge", "Ge", "Ge", "Ge", "Ge", "Ge", "Ge", "Ge", "Ge", "Ge", "Ge", "Ge", "Ge", "Ge", "Ge", "Ge", "Nb", "Nb", "Nb", "Nb", "Nb", "Nb", "Nb", "Nb", "Nb", "Nb", "Nb", "Nb", "Nb", "Nb", "Nb", "Nb", "Nb", "Nb", "Nb", "Nb", "Nb", "Au", "Au", "Au", "Au", "Au", "Au", "Au", "Au", "Au", "Au", "Au", "Au", "Au", "Au", "Nb", "Nb", "Nb", "Nb", "Nb", "Nb", "Nb", "Nb", "Nb", "Nb", "Nb", "Nb", "Nb", "Nb", "Nb", "Nb", "Nb", "Nb", "Nb", "Nb", "Nb", "Au", "Au", "Au", "Au", "Au", "Au", "Au", "Au", "Au", "Au", "Au", "Au", "Au", "Au"], "cartesian_positions_angstrom": [[-4.967, -0.37, -15.152], [-3.262, -3.341, -15.164], [-4.675, -7.816, -15.149], [-1.545, -6.316, -15.199], [1.638, -4.834, -15.167], [-0.086, -1.854, -15.195], [0.185, -9.299, -15.213], [-2.254, -8.558, -13.691], [-2.544, -1.108, -13.702], [-3.963, -5.582, -13.644], [-0.816, -4.077, -13.689], [-5.662, -2.606, -13.623], [0.923, -7.051, -13.668], [0.651, 0.384, -13.638], [-4.898, -0.349, -11.869], [-3.196, -3.333, -11.947], [-4.648, -7.804, -11.92], [1.625, -4.825, -12.013], [-1.507, -6.318, -12.088], [-0.089, -1.846, -12.109], [0.202, -9.298, -12.149], [-2.173, -8.502, -10.957], [-0.771, -4.085, -10.934], [-2.445, -1.074, -10.965], [-3.937, -5.542, -10.896], [-5.685, -2.588, -10.873], [0.91, -7.087, -10.913], [0.619, 0.363, -10.883], [-2.07, -10.468, -8.904], [-1.988, -3.539, -8.745], [-4.049, -6.933, -8.746], [0.059, -6.989, -8.596], [-6.014, -3.436, -8.575], [-5.997, -10.41, -8.533], [-3.982, -2.311, -7.789], [-3.98, -9.262, -7.766], [-2.009, -5.833, -7.817], [-0.073, -9.323, -7.829], [-6.003, -5.784, -7.764], [-0.032, -2.326, -7.785], [0.0, -2.317, -5.325], [0.0, -9.268, -5.325], [-4.013, -2.317, -5.325], [-4.013, -9.268, -5.325], [-6.02, -5.793, -5.325], [-2.007, -5.793, -5.325], [-6.02, -1.158, -4.506], [-6.02, -8.11, -4.506], [-2.007, -1.158, -4.506], [-2.007, -8.11, -4.506], [-4.013, -4.634, -4.506], [0.0, -4.634, -4.506], [-6.02, -1.158, -2.048], [-6.02, -8.11, -2.048], [-2.007, -1.158, -2.048], [-2.007, -8.11, -2.048], [-4.013, -4.634, -2.048], [0.0, -4.634, -2.048], [-4.013, 0.0, -1.229], [-4.013, -6.951, -1.229], [0.0, 0.0, -1.229], [0.0, -6.951, -1.229], [-2.007, -3.476, -1.229], [-6.02, -3.476, -1.229], [-4.013, 0.0, 1.229], [-4.013, -6.951, 1.229], [0.0, 0.0, 1.229], [0.0, -6.951, 1.229], [-2.007, -3.476, 1.229], [-6.02, -3.476, 1.229], [0.0, -9.268, 2.048], [-2.007, -5.793, 2.048], [-4.013, -9.268, 2.048], [-6.02, -5.793, 2.048], [0.0, -2.317, 2.048], [-4.013, -2.317, 2.048], [0.0, -9.268, 4.506], [-2.007, -5.793, 4.506], [-4.013, -9.268, 4.506], [-6.02, -5.793, 4.506], [0.0, -2.317, 4.506], [-4.013, -2.317, 4.506], [-6.02, -8.11, 5.325], [0.0, -4.634, 5.325], [-2.007, -8.11, 5.325], [-4.013, -4.634, 5.325], [-6.02, -1.158, 5.325], [-2.007, -1.158, 5.325], [0.025, -4.623, 7.782], [-2.027, -1.165, 7.764], [-5.941, -8.054, 7.827], [-6.009, -1.107, 7.818], [-2.033, -8.114, 7.763], [-4.045, -4.647, 7.794], [-0.016, -6.969, 8.53], [1.949, -10.39, 8.582], [-2.013, -3.514, 8.582], [-6.045, -3.407, 8.725], [-3.971, -0.008, 8.768], [-3.943, -6.917, 8.917], [1.137, -10.313, 10.908], [-0.584, -7.337, 10.88], [-7.203, -2.886, 10.928], [-2.298, -4.386, 10.874], [-4.054, -1.437, 10.901], [-5.547, -5.893, 10.96], [-3.817, -8.898, 10.949], [-6.192, -8.098, 12.137], [-7.901, -5.124, 12.094], [-6.483, -0.654, 12.088], [-1.586, -2.148, 12.003], [-4.784, -3.642, 11.959], [-1.34, -9.597, 11.904], [-3.094, -6.622, 11.861], [-6.913, -10.347, 13.658], [-0.621, -7.356, 13.63], [-7.179, -2.896, 13.682], [-2.33, -4.366, 13.619], [-4.03, -1.389, 13.645], [-5.45, -5.864, 13.697], [-3.734, -8.837, 13.683], [-6.18, -8.099, 15.2], [-7.915, -5.118, 15.183], [-6.456, -0.653, 15.191], [-1.608, -2.136, 15.159], [-1.316, -9.581, 15.141], [-4.735, -3.629, 15.162], [-3.028, -6.602, 15.146], [-4.023, -1.39, 16.671], [-6.902, -10.339, 16.673], [-3.733, -8.834, 16.684], [-2.314, -4.374, 16.664], [-7.183, -2.888, 16.681], [-0.599, -7.358, 16.664], [-5.46, -5.858, 16.688], [-1.3, -9.589, 18.209], [-6.18, -8.101, 18.21], [-3.019, -6.604, 18.21], [-1.592, -2.145, 18.208], [-6.461, -0.65, 18.209], [-7.903, -5.125, 18.208], [-4.739, -3.624, 18.209], [-4.027, -1.391, 19.725], [-6.894, -10.334, 19.724], [-3.74, -8.84, 19.725], [-2.31, -4.371, 19.724], [-7.181, -2.885, 19.723], [-0.589, -7.353, 19.724], [-5.461, -5.862, 19.725], [-4.749, -3.624, 21.23], [-1.595, -2.134, 21.23], [-6.469, -0.645, 21.229], [-3.029, -6.602, 21.23], [-7.903, -5.113, 21.23], [-1.308, -9.581, 21.23], [-6.183, -8.093, 21.23], [-4.037, -1.387, 22.733], [-6.902, -10.322, 22.734], [-3.752, -8.836, 22.733], [-2.318, -4.364, 22.735], [-7.188, -2.877, 22.734], [-0.598, -7.341, 22.735], [-5.471, -5.858, 22.734], [-4.756, -3.629, 24.246], [-1.592, -2.127, 24.246], [-6.475, -0.649, 24.245], [-3.035, -6.603, 24.246], [-7.903, -5.107, 24.246], [-1.308, -9.578, 24.245], [-6.188, -8.09, 24.246], [-4.037, -1.397, 25.765], [-6.888, -10.321, 25.79], [-3.758, -8.845, 25.769], [-2.312, -4.365, 25.772], [-7.18, -2.879, 25.792], [-0.587, -7.339, 25.78], [-5.474, -5.862, 25.785]]}, "structure_relaxed_in_r2scan": {"lattice_angstrom": [[-8.027, 0.0, 0.0], [2.007, -10.427, 0.0], [-1.276, -0.103, 42.561]], "species": ["Nb", "Nb", "Nb", "Nb", "Nb", "Nb", "Nb", "Nb", "Nb", "Nb", "Nb", "Nb", "Nb", "Nb", "Nb", "Nb", "Nb", "Nb", "Nb", "Nb", "Nb", "Ge", "Ge", "Ge", "Ge", "Ge", "Ge", "Ge", "Ge", "Ge", "Ge", "Ge", "Ge", "Ge", "Ge", "Ge", "Ge", "Ge", "Ge", "Ge", "Ge", "Ge", "Ge", "Ge", "Ge", "Ge", "Ge", "Ge", "Ge", "Ge", "Ge", "Ge", "Ge", "Ge", "Ge", "Ge", "Ge", "Ge", "Ge", "Ge", "Ge", "Ge", "Ge", "Ge", "Ge", "Ge", "Ge", "Ge", "Ge", "Ge", "Ge", "Ge", "Ge", "Ge", "Ge", "Ge", "Ge", "Ge", "Ge", "Ge", "Ge", "Ge", "Ge", "Ge", "Ge", "Ge", "Ge", "Ge", "Ge", "Ge", "Ge", "Ge", "Ge", "Ge", "Ge", "Ge", "Ge", "Ge", "Ge", "Ge", "Ge", "Ge", "Ge", "Ge", "Ge", "Ge", "Ge", "Nb", "Nb", "Nb", "Nb", "Nb", "Nb", "Nb", "Nb", "Nb", "Nb", "Nb", "Nb", "Nb", "Nb", "Nb", "Nb", "Nb", "Nb", "Nb", "Nb", "Nb", "Au", "Au", "Au", "Au", "Au", "Au", "Au", "Au", "Au", "Au", "Au", "Au", "Au", "Au", "Nb", "Nb", "Nb", "Nb", "Nb", "Nb", "Nb", "Nb", "Nb", "Nb", "Nb", "Nb", "Nb", "Nb", "Nb", "Nb", "Nb", "Nb", "Nb", "Nb", "Nb", "Au", "Au", "Au", "Au", "Au", "Au", "Au", "Au", "Au", "Au", "Au", "Au", "Au", "Au"], "cartesian_positions_angstrom": [[-5.189, -0.503, -15.258], [-3.464, -3.475, -15.251], [-4.887, -7.949, -15.25], [-1.74, -6.453, -15.257], [1.422, -4.979, -15.25], [-0.293, -2.002, -15.259], [-0.006, -9.43, -15.277], [-2.478, -8.712, -13.756], [-2.771, -1.229, -13.775], [-4.189, -5.732, -13.728], [-1.054, -4.21, -13.746], [-5.909, -2.743, -13.725], [0.676, -7.194, -13.743], [0.397, 0.243, -13.736], [-5.199, -0.504, -12.132], [-3.495, -3.481, -12.153], [-4.918, -7.95, -12.148], [1.359, -4.959, -12.171], [-1.766, -6.466, -12.194], [-0.365, -1.977, -12.206], [-0.039, -9.431, -12.24], [-2.441, -8.664, -10.984], [-1.054, -4.223, -10.952], [-2.737, -1.232, -11.012], [-4.202, -5.689, -10.938], [-5.955, -2.723, -10.938], [0.67, -7.199, -10.954], [0.375, 0.246, -10.957], [-1.877, -10.335, -8.9], [-1.798, -3.488, -8.662], [-3.941, -6.799, -8.685], [0.168, -6.937, -8.559], [-5.903, -3.345, -8.553], [-5.887, -10.341, -8.528], [-3.848, -2.239, -7.832], [-3.876, -9.183, -7.808], [-1.887, -5.778, -7.789], [0.076, -9.243, -7.799], [-5.926, -5.695, -7.757], [0.109, -2.236, -7.759], [0.0, -2.317, -5.325], [0.0, -9.268, -5.325], [-4.013, -2.317, -5.325], [-4.013, -9.268, -5.325], [-6.02, -5.793, -5.325], [-2.007, -5.793, -5.325], [-6.02, -1.158, -4.506], [-6.02, -8.11, -4.506], [-2.007, -1.158, -4.506], [-2.007, -8.11, -4.506], [-4.013, -4.634, -4.506], [0.0, -4.634, -4.506], [-6.02, -1.158, -2.048], [-6.02, -8.11, -2.048], [-2.007, -1.158, -2.048], [-2.007, -8.11, -2.048], [-4.013, -4.634, -2.048], [0.0, -4.634, -2.048], [-4.013, 0.0, -1.229], [-4.013, -6.951, -1.229], [0.0, 0.0, -1.229], [0.0, -6.951, -1.229], [-2.007, -3.476, -1.229], [-6.02, -3.476, -1.229], [-4.013, 0.0, 1.229], [-4.013, -6.951, 1.229], [0.0, 0.0, 1.229], [0.0, -6.951, 1.229], [-2.007, -3.476, 1.229], [-6.02, -3.476, 1.229], [0.0, -9.268, 2.048], [-2.007, -5.793, 2.048], [-4.013, -9.268, 2.048], [-6.02, -5.793, 2.048], [0.0, -2.317, 2.048], [-4.013, -2.317, 2.048], [0.0, -9.268, 4.506], [-2.007, -5.793, 4.506], [-4.013, -9.268, 4.506], [-6.02, -5.793, 4.506], [0.0, -2.317, 4.506], [-4.013, -2.317, 4.506], [-6.02, -8.11, 5.325], [0.0, -4.634, 5.325], [-2.007, -8.11, 5.325], [-4.013, -4.634, 5.325], [-6.02, -1.158, 5.325], [-2.007, -1.158, 5.325], [-0.114, -4.723, 7.754], [-2.112, -1.26, 7.754], [-6.095, -8.145, 7.796], [-6.14, -1.177, 7.786], [-2.15, -8.197, 7.802], [-4.18, -4.718, 7.82], [-0.134, -7.049, 8.516], [1.833, -10.456, 8.544], [-2.129, -3.613, 8.547], [-6.23, -3.471, 8.638], [-4.094, -0.152, 8.701], [-4.148, -7.04, 8.895], [1.306, -10.261, 10.934], [-0.406, -7.279, 10.933], [-7.005, -2.808, 10.929], [-2.105, -4.314, 10.912], [-3.858, -1.35, 10.918], [-5.331, -5.799, 10.985], [-3.616, -8.8, 10.959], [-6.016, -8.03, 12.218], [-7.697, -5.055, 12.176], [-6.296, -0.568, 12.174], [-1.394, -2.075, 12.14], [-4.569, -3.552, 12.127], [-1.14, -9.511, 12.11], [-2.87, -6.532, 12.089], [-6.748, -10.27, 13.716], [-0.45, -7.28, 13.705], [-7.024, -2.826, 13.718], [-2.17, -4.295, 13.694], [-3.887, -1.305, 13.7], [-5.307, -5.809, 13.745], [-3.592, -8.755, 13.728], [-6.087, -8.041, 15.247], [-7.808, -5.043, 15.227], [-6.358, -0.593, 15.229], [-1.493, -2.065, 15.218], [-1.203, -9.523, 15.219], [-4.634, -3.571, 15.221], [-2.908, -6.542, 15.225], [-3.943, -1.332, 16.705], [-6.812, -10.277, 16.719], [-3.662, -8.778, 16.713], [-2.231, -4.305, 16.704], [-7.102, -2.823, 16.713], [-0.504, -7.291, 16.711], [-5.392, -5.797, 16.719], [-1.232, -9.53, 18.24], [-6.11, -8.04, 18.251], [-2.957, -6.546, 18.241], [-1.523, -2.083, 18.245], [-6.39, -0.593, 18.246], [-7.838, -5.058, 18.246], [-4.677, -3.568, 18.244], [-3.969, -1.336, 19.73], [-6.837, -10.279, 19.734], [-3.68, -8.786, 19.73], [-2.257, -4.318, 19.731], [-7.125, -2.829, 19.733], [-0.535, -7.298, 19.732], [-5.405, -5.806, 19.733], [-4.704, -3.578, 21.262], [-1.551, -2.088, 21.262], [-6.423, -0.599, 21.264], [-2.986, -6.558, 21.261], [-7.858, -5.068, 21.263], [-1.264, -9.537, 21.259], [-6.138, -8.047, 21.265], [-4.002, -1.35, 22.792], [-6.866, -10.284, 22.794], [-3.72, -8.796, 22.794], [-2.281, -4.326, 22.792], [-7.149, -2.838, 22.794], [-0.563, -7.303, 22.791], [-5.436, -5.819, 22.795], [-4.724, -3.586, 24.282], [-1.564, -2.096, 24.28], [-6.445, -0.607, 24.284], [-3.01, -6.56, 24.28], [-7.877, -5.071, 24.281], [-1.284, -9.54, 24.275], [-6.162, -8.05, 24.286], [-4.001, -1.354, 25.808], [-6.88, -10.286, 25.816], [-3.723, -8.799, 25.814], [-2.289, -4.329, 25.815], [-7.16, -2.846, 25.823], [-0.572, -7.3, 25.81], [-5.445, -5.819, 25.823]]}}], "notes_on_the_results": {"notes": ["the search could add or remove atoms at the chemical potentials given, as if from a reservoir, and the interface energy includes what that gained; had the two crystals been their only source, with pure elements left over, the same cells would give 0.61 J/m², or less if those elements reacted in turn"]}, "run_times": ["structure search with the learned potential PET-MAD, 3 runs (150 to 188 atoms): 569 to 959 s each on 16 vCPUs (AMD EPYC).", "r²SCAN relaxation in our DFT code, 2 runs (150 to 177 atoms): 342 to 924 s each on 16 vCPUs (AMD EPYC, Intel Xeon).", "r²SCAN single point in our DFT code (150 atoms): 612 s on 60 vCPUs (AMD EPYC).", "r²SCAN relaxation in our DFT code (188 atoms): 719 s on 60 vCPUs (AMD EPYC).", "r²SCAN single point in our DFT code, 2 runs (177 to 188 atoms): 249 to 364 s each on 60 vCPUs (AMD EPYC)."]}